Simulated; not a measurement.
{"formula": "MgMnPtO6", "space_group": "P-31c", "property": "magnetic ground state among collinear orders", "method": {"name": "r²SCAN", "program": "dft", "known_error": "On oxides and halides that come out as metals without a U in our tests, it told rightly whether a magnet has a net moment or is an antiferromagnet in 25 of 44, and gave moments to 32 of 38 that have no magnetic order. Its competing phases and elements may have used any of our builds. Put on one zero, their energies agreed within 0.13 meV per atom in nine of ten, but about one magnetic run in fifty ended in another state."}, "notes": ["The moments are spins alone, and a site's is that within a sphere whose radius is about 0.4 of its atom's shortest bond.", "The values with spin–orbit coupling rest on a further run, with no atom moved and the spins started along c. All the others leave it out.", "The polarisation is averaged over about 0.1 eV.", "Without a U, r²SCAN can turn an insulating oxide or halide with moments into a metal.", "r²SCAN can give a metal moments that are too large, or that the real one lacks, and can choose the wrong order."], "caution": "Some of these results are doubtful; see the notes after them.", "structure": {"cell": {"a": 4.951, "c": 8.279}, "sites": [["Mg", "2c", "1/3", "2/3", 0.25], ["Mn", "2b", 0, 0, 0], ["Pt", "2d", "2/3", "1/3", 0.25], ["O", "12i", 0.0033, 0.3274, 0.6205]], "relaxed_in": "r²SCAN", "starting_structure": "a calculated one from the Alexandria database"}, "values": {"magnetic_order": "ferrimagnetic", "kind_of_order_is_decided_in_this_method": true, "net_moment_μB_per_formula_unit": 1.0, "magnetisation_T": 0.13, "site_moments_μB": {"Mn": 2.38, "Pt": -0.27, "O": -0.22}, "spin_polarisation_at_fermi_level_percent": 100, "whole_band_gap_of_the_insulating_spin_eV": 1.38, "with_spin_orbit": {"sizes_of_spin_moments_μB": {"Mn": 2.38, "Pt": 0.25, "O": 0.2}, "net_spin_moment_μB_per_formula_unit": 1.1}, "without_it_on_the_same_k_points": {"sizes_of_spin_moments_μB": {"Mn": 2.38, "Pt": 0.27, "O": 0.22}, "net_spin_moment_μB_per_formula_unit": 1.0}, "list_of_orders": [{"order": "parallel spins on Mn with Pt opposed", "energy_meV_per_magnetic_atom": 0}, {"order": "spins opposed in none of the Mn–Mn pairs at 4.14 Å and 1/3 at 4.95 Å", "energy_meV_per_magnetic_atom": 45}, {"order": "spins opposed in all of the Mn–Mn pairs at 4.14 Å and none at 4.95 Å", "energy_meV_per_magnetic_atom": 80}, {"order": "spins opposed in none of the Mn–Mn pairs at 4.14 Å and 2/3 at 4.95 Å", "energy_meV_per_magnetic_atom": 88}]}, "ground_state": {"method": "r²SCAN", "program": "dft", "energy_above_hull_meV_per_atom": 210}, "notes_on_the_results": {"notes": ["By their coarse meshes of k-points, the list's energies can be several meV off.", "This is the lowest state found from 20 collinear starts. The list's distances and energies, per Mn, are from rougher runs with fewer k-points, on the structure relaxed from parallel spins. With the two compared states relaxed and with the full k-points, the best other state whose large spins aren't parallel lies 37 meV per Mn higher. The list leaves out further states, from +104 up.", "It is a half-metal, with its gap in the minority spin."]}}